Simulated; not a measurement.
{"formula": "MnPdPtGa", "space_group": "I-4m2", "property": "altermagnetism and spin splitting", "method": {"name": "r²SCAN", "program": "dft", "known_error": "Its classing of a given order agreed with a second analysis for all 137 antiferromagnets in our tests, so it is as sure as the calculated order and structure."}, "notes": ["In the calculated order, spins are opposed in half of the Mn–Mn pairs at 4.30 Å and in all at 4.53 Å. The real crystal's pattern can be another.", "The values leave out spin–orbit coupling.", "The remaining notes are on the crystal's structure and ground state.", "r²SCAN can give a metal moments that are too large, or that the real one lacks, and can choose the wrong order."], "caution": "The crystal's structure or ground state is in some doubt; see the notes after the results.", "structure": {"cell": {"a": 4.528, "c": 5.733}, "sites": [["Mn", "2a", 0, 0, 0], ["Pd", "2c", 0, 0.5, 0.25], ["Pt", "2d", 0, 0.5, 0.75], ["Ga", "2b", 0, 0, 0.5]], "relaxed_in": "r²SCAN", "starting_structure": "a calculated one from the Alexandria database"}, "values": {"is_altermagnet": false, "largest_spin_moment_within_a_sphere_μB": 4.06}, "ground_state": {"method": "r²SCAN", "program": "dft", "energy_above_hull_meV_per_atom": 54, "magnetic_order": "antiferromagnetic"}, "notes_on_the_results": {"notes": ["It isn't an altermagnet, since a translation takes one spin's atoms to the other's, which makes the two spins' bands the same at every k-point. None of the orders that were searched is one.", "The remaining notes are on the crystal's structure and ground state.", "The crystal's relaxation began in space group F-43m with 4 atoms in the primitive cell, and didn't keep that symmetry.", "Against the structure on which the magnetic orders were first compared, the lowest one's relaxation strains the crystal by up to 7.4%."]}}